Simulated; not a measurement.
{"formula": "AsPSe4", "space_group": "C2/c", "property": "band gap", "method": {"name": "HSE06, without phonons or spin–orbit coupling, but for the values that name the coupling", "program": "dft", "known_error": "In our tests on 150 semiconductors to which it gave 1 to 4 eV, HSE06 missed the measured gap by 0.3 eV on average, and was up to about 1 eV too narrow in ionic ones."}, "notes": ["HSE06's band edges were sought on its k-mesh, at points where the ground state's bands lie at or near their edges, and where its own levels pointed to a narrower gap. So a place that symmetry doesn't fix is usually taken from those bands, and is only rough.", "Coordinates of k are in the reciprocal axes of the conventional cell."], "values": {"band_gap_eV": 1.45, "gap_type": "indirect", "valence_top_at": "near k = (0.17, 0, −0.18)", "conduction_bottom_at": "near k = (0.33, 1, 0.08)", "least_direct_gap_eV": 1.75, "least_direct_gap_at": "near k = (0.31, 0, −0.4)", "band_gap_with_spin_orbit_eV": 1.43}, "structure": {"cell": {"a": 6.422, "b": 12.097, "c": 9.537, "beta": 107.27}, "sites": [["As", "4e", 0, 0.1365, 0.25], ["P", "4e", 0, 0.6035, 0.25], ["Se", "8f", 0.0854, 0.3051, 0.5772], ["Se", "8f", 0.2047, -0.001, 0.1528]], "relaxed_in": "r²SCAN+rVV10", "starting_structure": "a calculated one from the Alexandria database"}, "ground_state": {"method": "r²SCAN+rVV10", "program": "dft", "energy_above_hull_meV_per_atom": 112, "band_gap_eV": 1.01, "magnetic_order": "none"}, "notes_on_the_results": {"notes": ["The gap with spin–orbit coupling is HSE06's, less the 0.02 eV that the coupling takes from the gap in r²SCAN on this structure."]}, "run_times": {"this_property": ["HSE06 single point with band energies (12 atoms, 45 k-points, bands at 12 k-points): 33 s on 16 vCPUs (AMD EPYC).", "r²SCAN single point, 2 runs (12 atoms): 10 s (24 k-points) and 21 s (120 k-points) on 4 vCPUs (AMD EPYC).", "r²SCAN single point with band energies, 3 runs (12 atoms, 24 k-points): from 10 s (bands at 69 k-points) to 11 s (bands at 55 k-points) on 16 vCPUs (AMD EPYC), summing to 32 s.", "r²SCAN single point with band energies (12 atoms, 24 k-points, bands at 15 k-points): 15 s on 4 vCPUs (AMD EPYC).", "r²SCAN+SOC single point with band energies (12 atoms, 24 k-points, with a search for the band edges over many further k-points): 15 s on 16 vCPUs (AMD EPYC).", "Together these used 24 vCPU-minutes.", "Of these, the runs added for a study of the band edges with spin–orbit coupling (methods run: r²SCAN, r²SCAN+SOC) used 16 vCPU-minutes.", "A calculation may also rest on runs that weren't added for it."]}}